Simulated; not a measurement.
{"formula": "SnIrO4", "space_group": "Cmmm", "property": "Bader charges", "method": {"name": "r²SCAN, with Bader's analysis of the density", "program": "our DFT code", "known_error": "In our tests on over 100 crystals, our DFT code's and VASP's mean charges of an element differed by 0.01 e in the median, and by about 0.3 e at most, in perchlorates, where our DFT code's match a calculation with all the electrons."}, "notes": ["Sites are numbered by element in the order of the structure's list, and are given only where an element's atoms differ by 0.05 e or more.", "A Bader charge is not an oxidation state: in a salt it's usually smaller, and in an alloy it also counts how the atoms share the space.", "Our own script averages the atoms' charges, and gives any maximum of the density on a bond between two like atoms of a non-metal or metalloid to those atoms.", "Electrons between the atoms, as in an electride, count as an atom's unless the density has a maximum there.", "The values leave out spin–orbit coupling.", "The remaining notes are on the crystal's structure and ground state.", "Without a U, r²SCAN can turn an insulating oxide or halide with moments into a metal.", "The magnetic orders were compared without spin–orbit coupling, which is strong on Ir, and can change which is lowest.", "r²SCAN can give a metal moments that are too large, or that the real one lacks, and can choose the wrong order."], "values": {"mean_charges_e": {"Sn": 2.6, "Ir": 1.84, "O": -1.11}, "charges_of_unlike_sites_e": {"O1": -1.18, "O2": -1.04}, "mean_basin_volumes_Å3": {"Sn": 10.0, "Ir": 12.4, "O": 11.6}}, "structure": {"cell": {"a": 6.562, "b": 6.565, "c": 3.196}, "sites": [["Sn", "2a", 0, 0, 0], ["Ir", "2c", 0.5, 0, 0.5], ["O", "4h", 0.1966, 0, 0.5], ["O", "4i", 0, 0.3161, 0]], "relaxed_in": "r²SCAN", "starting_structure": "a calculated one from the Open Quantum Materials Database"}, "ground_state": {"method": "r²SCAN", "program": "our DFT code", "energy_above_hull_meV_per_atom": 94, "magnetic_order": "antiferromagnetic"}, "notes_on_the_results": {"notes": ["The remaining notes are on the crystal's structure and ground state.", "The crystal's relaxation began in space group P2/m with 6 atoms in the primitive cell, and ended within 0.03 Å of the higher symmetry of space group Cmmm.", "Spin–orbit coupling takes the ground state's density of states at the Fermi level from 0.14 to 0.25 per eV per atom."]}, "run_times": {"this_property": ["Our DFT code, r²SCAN single point with Bader charges (12 atoms, 640 k-points, spin-polarised): 30 s on 16 vCPUs (AMD EPYC)."]}}